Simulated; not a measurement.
{"formula": "Li5Pd6Sn", "space_group": "Cmmm", "property": "optical response and colour of a metal", "method": {"name": "r²SCAN", "program": "dft", "known_error": "In our tests on 21 metals, its reflectance near 633 nm missed the measured one by 4 percentage points in the median, but by 19 to 28 in copper, TiN and AuAl₂, and in an earlier test by 38 in VN."}, "notes": ["The spectrum is that of independent particles, without local fields or spin–orbit coupling. The free electrons' damping isn't calculated, but taken as 0.1 eV. The transitions between bands are smeared by 0.1 eV, and their lifetimes, which would smooth peaks and dips, are left out.", "A reflectance is a flat surface's at normal incidence, and the colour is that of its mirror reflection in daylight. They and ε are means over polarisations. The film is free-standing and has that mean ε, and the sunlight is AM1.5G. The sphere is far smaller than the wavelength, and a value for a range is a mean over photon energy.", "The lowest plasmon is taken as the first energy at which ε₁ rises through zero with an ε₂ under 2, or under 5 if that zero is sharp."], "structure": {"cell": {"a": 4.304, "b": 12.773, "c": 6.044}, "sites": [["Li", "2a", 0, 0, 0], ["Li", "4i", 0, 0.3359, 0], ["Li", "4j", 0, 0.3301, 0.5], ["Pd", "4l", 0, 0.5, 0.2406], ["Pd", "8n", 0, 0.1696, 0.2405], ["Sn", "2d", 0, 0, 0.5]], "relaxed_in": "r²SCAN", "starting_structure": "a calculated one from the Open Quantum Materials Database"}, "values": {"unscreened_plasma_energy_of_free_electrons_eV": 5.11, "least_unscreened_plasma_energy_over_polarisations_eV": 4.68, "polarisation_of_plasmon_and_onset": "along a", "lowest_plasmon_eV": null, "interband_onset_eV": null, "reflectance_percent": {"450 nm": 57, "550 nm": 62, "633 nm": 65, "650 nm": 65}, "permittivity_at_633_nm": {"ε1": -9.7, "ε2": 15}, "interband_ε2": {"0.5 eV": 89, "0.75 eV": 55, "1 eV": 34, "1.25 eV": 28, "1.5 eV": 19, "2 eV": 14, "3 eV": 8.0, "5 eV": 3.9}, "plasmonic_quality_−ε1/ε2_at_633_nm": 0.65, "colour_CIELAB": {"L*": 83, "a*": 0, "b*": 5, "C*": 5}, "sunlight_absorbed_by_an_opaque_piece_percent": 31, "daylight_through_a_10_nm_film_percent": 31, "width_of_hyperbolic_range_eV": 0.0, "absorption_of_a_small_sphere_in_water_um2_per_um3": {"400 to 700 nm": 23, "700 to 1350 nm": 4.5}, "mean_interband_ε2_from_800_to_2500_nm": 41}, "ground_state": {"method": "r²SCAN", "program": "dft", "energy_above_hull_meV_per_atom": 0, "magnetic_order": "none"}, "notes_on_the_results": {"notes": ["The free electrons' plasma energy is 5.11 eV (5.5 along a, 5.1 along b and 4.7 along c). The plasmon is given for light polarised along a, where the crystal conducts best. That polarisation's ε₁ first rises through zero at 6.99 eV, but with an ε₂ of 2.0 that is too damped to count as a plasmon. With such a loss a zero counts only if its width is under a fifth of its energy, and this one's width is 6.06 eV. That polarisation has no plasmon up to 24 eV. By axis, the lowest plasmons are: none under 8 eV (a zero at 6.99 eV is too damped) along a, none under 8 eV (a zero at 7.03 eV is too damped) along b and 7.27 eV along c.", "For light polarised along a, the ε₂ of the transitions between bands is already over 1 at 0.3 eV, the lowest energy that is looked at, so no onset is given.", "At 633 nm, depending on the polarisation, it reflects 61% along a, 66% along b and 67% along c, a contrast of 5 points by the unrounded values.", "The absorption of a small sphere of it in water has no strong, clear peak between 0.5 and 5 eV, but rises to 108 μm² per μm³ by 5 eV. The sphere's plasmon needs ε₁ near −3.5 and a small ε₂.", "From 6.99 eV to 7.27 eV, ε₁ is negative for one polarisation and positive for another. But to count as hyperbolic it has to be larger in size than ε₂ in both, and no such range is 0.05 eV wide. Within that stretch it comes nearest at 7.13 eV, where ε is 0.10 + 2.0i along a, 0.06 + 2.0i along b and −0.10 + 2.0i along c."]}, "run_times": {"this_property": ["r²SCAN single point with independent-particle optics (12 atoms, 360 k-points, 180-point k-mesh for the optics, 152 bands, k·p interpolation between the k-points): 3.0 min on 4 vCPUs (Intel Xeon)."]}}